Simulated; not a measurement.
{"formula": "W2CoIr9", "space_group": "P4/mmm", "property": "relaxed structure and formation energy", "method": {"name": "r²SCAN", "program": "dft", "known_error": "On magnetic metals in our tests, it missed measured formation enthalpies by 0.08 eV per atom and volumes by 2% on average. Its competing phases and elements may have used any of our builds. Put on one zero, their energies agreed within 0.13 meV per atom in nine of ten, but about one magnetic run in fifty ended in another state."}, "notes": ["A learned potential took the relaxation's first steps, and DFT finished it. No distortion of lower symmetry was looked for, except any that an order of spins or orbitals brings, so the crystal may be unstable against one.", "The values with spin–orbit coupling rest on a further run, with no atom moved and the spins started along c. All the others leave it out.", "The hull is built from a list of measured and predicted phases of these elements, in the same method. Most of those were relaxed by a learned potential and then loosely by DFT, which in a few left the potential's cell as it was.", "In our tests the cohesive energies of 22 transition metals missed by 0.4 eV per atom on average, and a compound carries its elements' errors in proportion.", "The states at the Fermi level are averaged over about 0.1 eV.", "A label such as Ir1 counts that element's sites, in the structure's order.", "The formation energy is relative to bcc W, ferromagnetic fcc Co (lower in r²SCAN than its usual form) and fcc Ir.", "Our list of phases has no other structure of this formula, so none was compared.", "r²SCAN puts the magnetic metals Cr, Fe and Co too low in energy beside many of their compounds, so one that has been made can seem unstable, most of all where that element is among its competing phases. In our tests, the formation energies of CoSb, Co₂P, Zr₂Co, HfCo₂, FeGe, FeSi and Cr₃Si lay about 0.1 to 0.2 eV per atom above measured ones, but those of Pt's alloys with Cr or Fe (CrPt₃, FePt, FePt₃ and Fe₃Pt) lay about as far below.", "r²SCAN can give a metal moments that are too large, or that the real one lacks, and can choose the wrong order."], "values": {"formation_energy_eV_per_atom": -0.236, "energy_above_hull_meV_per_atom": 12, "cohesive_energy_eV_per_atom": 7.3, "band_gap_eV": 0.0, "states_at_fermi_level_per_eV_per_atom": 0.47, "unenhanced_sommerfeld_coefficient_mJ_per_K2_per_mol_of_atoms": 1.1, "density_g_per_cm3": 20.96, "volume_Å3_per_atom": 14.24, "magnetic_order": "antiferromagnetic", "kind_of_order_is_decided_in_this_method": true, "net_moment_μB_per_formula_unit": 0.0, "formation_energy_with_spin_orbit_eV_per_atom": -0.23, "band_gap_with_spin_orbit_eV": 0.0, "states_at_fermi_level_with_spin_orbit_per_eV_per_atom": 0.51, "dimensions_of_bonding": 3, "is_polar": false, "nearest_neighbours_Å": {"W–Ir": 2.65, "Ir–Ir": 2.71, "Co–Ir": 2.72}, "neighbours": {"W": "12 Ir (4 at 2.65, 4 at 2.73 and 4 at 2.78 Å) [cuboctahedron]", "Co": "12 Ir (4 at 2.72 and 8 at 2.73 Å) [cuboctahedron]", "Ir1": "4 Co at 2.72 Å and 8 Ir at 2.73 Å [cuboctahedron]", "Ir2": "8 Ir at 2.72 Å and 4 W at 2.78 Å [cuboctahedron]", "Ir3": "8 Ir (4 at 2.71 and 4 at 2.72 Å) and 4 W at 2.73 Å [cuboctahedron]", "Ir4": "2 W at 2.65 Å, 8 Ir (2 at 2.71, 4 at 2.72 and 2 at 2.73 Å) and 2 Co at 2.73 Å [cuboctahedron]"}, "shortest_distances_of_other_pairs_Å": {"W–Co": 3.75, "W–W": 3.85, "Co–Co": 3.85}, "lowest_mixture_of_other_formulas": [{"formula": "WIr3", "space_group": "P6_3/mmc", "share_of_atoms": 0.467, "formation_energy_eV_per_atom": -0.367, "structure_is_from": "the Materials Project"}, {"formula": "WIr8", "space_group": "I4/mmm", "share_of_atoms": 0.45, "formation_energy_eV_per_atom": -0.169, "structure_is_from": "Alexandria"}, {"formula": "Co", "share_of_atoms": 0.083}], "energy_above_that_mixture_meV_per_atom": 12}, "structure": {"cell": {"a": 3.853, "c": 11.514}, "sites": [["W", "2g", 0, 0, 0.3258], ["Co", "1a", 0, 0, 0], ["Ir", "1c", 0.5, 0.5, 0], ["Ir", "2e", 0, 0.5, 0.5], ["Ir", "2h", 0.5, 0.5, 0.3338], ["Ir", "4i", 0, 0.5, 0.1679]], "relaxed_in": "r²SCAN", "before_relaxation": {"source": "a calculated one from the Alexandria database", "space_group": "P4/mmm", "cell": {"a": 3.875, "c": 11.59}, "sites": [["W", "2g", 0, 0, 0.3259], ["Co", "1a", 0, 0, 0], ["Ir", "1c", 0.5, 0.5, 0], ["Ir", "2e", 0, 0.5, 0.5], ["Ir", "2h", 0.5, 0.5, 0.3335], ["Ir", "4i", 0, 0.5, 0.1661]]}}, "run_times": {"relaxation_and_ground_state": ["The learned potential PET-OMat, first guess at the structure, which DFT may not use (12 atoms): 11 s on 4 vCPUs (AMD EPYC).", "r²SCAN single point, 3 runs (12 atoms): from 10 s (50 k-points, spin-polarised) to 35 s (256 k-points, spin-polarised, light settings) on 4 vCPUs (Intel Xeon), summing to 61 s.", "r²SCAN single point, 7 runs (spin-polarised): from 17 s (24 atoms, 128 k-points, light settings) to 55 s (24 atoms, 270 k-points) on 16 vCPUs, summing to 3.5 min.", "r²SCAN relaxation, 3 runs (spin-polarised): from 25 s (12 atoms, 256 k-points, 6 steps) to 2.1 min (24 atoms, 270 k-points, 3 steps) on 16 vCPUs (Intel Xeon), summing to 3.7 min.", "r²SCAN single point with band energies (24 atoms, 270 k-points, bands at 120 k-points, spin-polarised): 3.6 min on 16 vCPUs (Intel Xeon).", "r²SCAN single point with density of states (24 atoms, 72 k-points, 576-point k-mesh for the density of states, spin-polarised): 49 s on 16 vCPUs (AMD EPYC).", "r²SCAN+SOC single point with density of states (24 atoms, 72 k-points, 576-point k-mesh for the density of states): 7.8 min on 16 vCPUs (Intel Xeon).", "Together these used 5.2 vCPU-hours."]}}